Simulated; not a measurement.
{"formula": "Ba4Ti3O10", "space_group": "Fmm2", "property": "point defect", "of": {"defect": "Fe on Ti's site", "site": ["Ti", "8c", 0, 0.1374, 0.4879]}, "method": {"name": "HSE06 supercell at one k-point, with the atoms held where r²SCAN left them after a search in PBEsol, and corrected for its size", "program": "VASP 6.6.1, with our DFT code for the band gap and the permittivities, and pydefect 0.10.1 for the correction", "known_error": "Twelve levels of V to Ni in five semiconductors, none an oxide or halide, lay 0.2 eV too near the valence band on average and up to 0.75."}, "notes": ["Only the nearest neighbours are listed, so longer bonds may be left out.", "The remaining notes are on the crystal's structure and ground state.", "The gap in r²SCAN is typically 20 to 30% too narrow, by our tests."], "caution": "Some of these results are doubtful; see the notes after them.", "structure": {"cell": {"a": 5.701, "b": 29.168, "c": 5.722}, "sites": [["Ba", "8c", 0, 0.0677, 0], ["Ba", "8c", 0, 0.2016, 0.0016], ["Ti", "4a", 0, 0, 0.4855], ["Ti", "8c", 0, 0.1374, 0.4879], ["O", "8c", 0, 0.068, 0.5158], ["O", "8c", 0, 0.2036, 0.5152], ["O", "8d", 0.244, 0, 0.2691], ["O", "16e", 0.2446, 0.1369, 0.2669]], "relaxed_in": "r²SCAN", "starting_structure": "a calculated one from the Materials Project"}, "values": {"host_band_gap_eV": 3.84, "stable_charges": null, "transition_levels": [{"charges": "+3/+1", "above_valence_band_eV": null, "below_conduction_band_eV": null}, {"charges": "+1/0", "above_valence_band_eV": 0.68, "below_conduction_band_eV": 3.16}, {"charges": "0/-1", "above_valence_band_eV": 0.89, "below_conduction_band_eV": 2.95}, {"charges": "-1/-2", "above_valence_band_eV": 2.88, "below_conduction_band_eV": 0.96}]}, "ground_state": {"method": "r²SCAN", "program": "our DFT code", "energy_above_hull_meV_per_atom": 3, "magnetic_order": "none"}, "notes_on_the_results": {"notes": ["Charges from +4 to −4 were calculated, in a supercell of 85 atoms whose images lie 9.0 Å apart. There, at one mean-value k-point, away from Γ, VASP relaxed 46 defect structures with PBEsol, and then, with r²SCAN, the best at each charge that the defect held. A relaxation stops, often at its first step in the second functional, once it is predicted to gain under 4 meV more in the first or 8 meV in the second, and that gain is counted. One that runs out of steps may have up to 50 meV left. The size correction (after Kumagai and Oba) uses a static permittivity of 29 to 44 by axis. Of two sites it is on the one that is lowest at a charge of −2, by 0.05 eV in PBEsol. Its other charges were started only there, and on another site its levels may differ.", "VASP then ran HSE06 on eight of the defect's structures and on the perfect cell, with the atoms held. Those are the states that were stable in r²SCAN or might become so, with any other spin that lay lowest in PBEsol but that neither of the two could hold, and the hybrid hasn't tested any other charge. The valence-band top is the perfect cell's highest level, moved by r²SCAN's step from its k-point to the true top, and the gap of 3.8 eV is HSE06's by our DFT code.", "As the Fermi level rises through the gap, the defect's charge seems to go from +3 to +1, then 0, then −1, then −2. (+3/+1) isn't settled: at a charge of +2, a further electron may well be held like the one before it, but this method can't show by how much. Whatever that state's energy, the charges +3 and +1 cross 0.05 eV above the valence-band top and 3.79 eV below the conduction-band bottom. The charge of +1 may not be stable at all, since the state at a charge of +2 may lie lower. (+1/0) lies 0.68 eV above the valence-band top and 3.16 eV below the conduction-band bottom. (0/−1) lies 0.89 eV above the valence-band top and 2.95 eV below the conduction-band bottom. (−1/−2) lies 2.88 eV above the valence-band top and 0.96 eV below the conduction-band bottom.", "Counting from the valence-band top, the study from r²SCAN's energies, in the same gap, has (+1/0) at 1.32 eV; (0/−1) at 1.52 eV; (−1/−2) at 3.08 eV.", "At a charge of −2, with four unpaired electrons and 93% of the atoms' spin on one Fe, it has 6 O at 2.01 to 2.14 Å, where Ti had 6 O at 1.88 to 2.16 Å. At a charge of −1, with five unpaired electrons and 85% of the atoms' spin on one Fe, it has 6 O at 1.98 to 2.11 Å, where Ti had 6 O at 1.88 to 2.16 Å. At a charge of 0, with four unpaired electrons and 89% of the atoms' spin on one Fe, it has 6 O at 1.81 to 2.18 Å, where Ti had 6 O at 1.88 to 2.16 Å. At a charge of +1, with three unpaired electrons and 92% of the atoms' spin on one Fe, it has 6 O at 1.80 to 2.09 Å, where Ti had 6 O at 1.88 to 2.16 Å. At a charge of +3, with one unpaired electron and 63% of the atoms' spin on one Fe, it has 6 O at 1.77 to 1.93 Å, where Ti had 6 O at 1.88 to 2.16 Å, and lies 0.5 Å off the site, and two O have formed a bond of 1.49 Å.", "In HSE06 some of the charge is in a band at a charge of +4 and +2, so those are left out.", "At a charge of +3, HSE06 leaves a force of 1.0 eV/Å, net of any in the perfect cell, on an atom, so that state might gain up to some tenths of an eV by relaxing.", "At a charge of −3 at least one starting structure didn't settle, or rearranged the whole cell, and is left out. Where Fe has a partly filled d or f shell, its levels are less sure, since its structures and spins come from semilocal functionals, and a hybrid too can misplace such a shell.", "These further numbers aren't settled. States at a charge of +3 and +2 aren't counted, since some of the charge is in a band. If they are counted, then by HSE06's own states, at +4, +3, +2, +1, 0, −1 and −2, (+3/+1) lies 0.19 eV above the valence-band top, and the metastable (+3/+2) lies 0.23 eV above the valence-band top. The energy of so spread a hole depends on the cell. At its one k-point, the perfect crystal's highest filled level lies 0.05 eV below the valence-band top, and the hole gains up to 0.11 eV by exchange with itself.", "The charge 0 is stable by only 0.10 eV, which is within this method's error, so it may not be stable at all. In such a compound of Ti, HSE06's gap may be too wide as well as too narrow, and the levels' depths err with it."]}, "run_times": {"this_property": ["Our DFT code, r²SCAN single point (17 atoms, 40 k-points): 17 s on 4 vCPUs (AMD EPYC).", "Our DFT code, HSE06 single point with band energies (17 atoms, 49 k-points, bands at 4 k-points): 2.2 min on 16 vCPUs (AMD EPYC).", "Our DFT code, r²SCAN single point with band energies (17 atoms, 81 k-points, bands at 4 k-points): 24 s on 4 vCPUs (AMD EPYC).", "Our DFT code, r²SCAN DFPT Γ-point phonons, permittivity and Born charges with their ground state (17 atoms, 60 k-points, further k-points of its own for the field's response): 45 s on 16 vCPUs (AMD EPYC).", "pydefect, finite-size charge corrections, 56 runs: 2 to 4 s each on 4 vCPUs, summing to 2.5 min.", "Its runs, timed or not, include those on the perfect crystal, and the semilocal search for the defect's structures."]}}